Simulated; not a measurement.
{"formula": "SrLaAu3", "space_group": "Cmcm", "property": "Mössbauer parameters", "of": {"nucleus": "197Au"}, "method": {"name": "r²SCAN", "program": "dft", "known_error": "Those of linear gold(I) were 11 to 38% too small, and those of square-planar gold(III) up to 1.9 mm/s off, most of all where the measured one is near zero."}, "notes": ["Spin–orbit coupling is left out, which can move the gradients at and beside Au. In our tests it moved some heavy elements' by next to nothing, and Bi's in Bi₂Se₃ by over half.", "Where the asymmetry is near 1, the signs and Vzz's axis say little.", "The line was fitted to shifts from −1.47 to +2.45 mm/s, so one outside that range may be further off."], "values": {"sites": {"Au1": {"isomer_shift_mm_per_s": null, "quadrupole_splitting_mm_per_s": 3.22, "Vzz_1e21_V_per_m2": 29.6, "asymmetry": 0.4, "Vzz_axis": "along a"}, "Au2": {"isomer_shift_mm_per_s": null, "quadrupole_splitting_mm_per_s": 2.68, "Vzz_1e21_V_per_m2": 25.1, "asymmetry": 0.24, "Vzz_axis": "along a"}, "Au3": {"isomer_shift_mm_per_s": null, "quadrupole_splitting_mm_per_s": 3.06, "Vzz_1e21_V_per_m2": 25.1, "asymmetry": 0.98}}}, "structure": {"cell": {"a": 4.049, "b": 28.891, "c": 4.596}, "sites": [["Sr", "4c", 0, 0.0706, 0.25], ["La", "4c", 0, 0.7986, 0.25], ["Au", "4c", 0, 0.3793, 0.25], ["Au", "4c", 0, 0.474, 0.25], ["Au", "4c", 0, 0.6856, 0.25]], "relaxed_in": "r²SCAN", "starting_structure": "a calculated one from the Alexandria database"}, "ground_state": {"method": "r²SCAN", "program": "dft", "energy_above_hull_meV_per_atom": 13, "magnetic_order": "none"}, "notes_on_the_results": {"notes": ["The parameters are for atoms at rest. Velocities are for the γ ray of 77.3 keV. The splitting has the sign of eQVzz, for the ground level's tabulated quadrupole moment Q of +547 mb (Stone, IAEA, INDC(NDS)-0833, 2021). A site's number counts its element's sites in the structure's order.", "At Au1 the isomer shift comes out as +6.10 mm/s.", "At Au2 the isomer shift comes out as +5.32 mm/s.", "At Au3 the isomer shift comes out as +7.08 mm/s.", "At Au3 the asymmetry is so near 1 that the quadrupole splitting and Vzz have no sign.", "By Löwdin's projections in the DFT code, Au1's d orbitals hold 9.67 electrons, and dxy + dx²−y² − (dxz + dyz)/2 − dz² is 0.00, with z along the axis of Vzz; Au2's d orbitals hold 9.73 electrons, and dxy + dx²−y² − (dxz + dyz)/2 − dz² is −0.02, with z along the axis of Vzz; Au3's d orbitals hold 9.60 electrons, and dxy + dx²−y² − (dxz + dyz)/2 − dz² is −0.01, with z along the axis of Vzz. These counts move charge from anions to cations, so they compare only between sites with like neighbours, and to about 0.03 electron. A positive imbalance makes Vzz more positive, but uneven p orbitals, which aren't counted, often outweigh it.", "The isomer shift is against a source in Pt, from the density at the nucleus by a straight line that is fitted to the measured shifts of 12 sites. It misses those by nearly a fifth of their range, so the shift isn't given as a value."]}, "run_times": {"this_property": ["r²SCAN single point with electric field gradients (10 atoms, 1,440 k-points): 2.4 min on 4 vCPUs (Intel Xeon).", "r²SCAN single point with electric field gradients on a coarser k-mesh as a check (10 atoms, 880 k-points): 4.4 min on 4 vCPUs (Intel Xeon).", "r²SCAN single point (10 atoms, 495 k-points): 19 s on 16 vCPUs (AMD EPYC).", "Together these used 32 vCPU-minutes."]}}